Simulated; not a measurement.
{"formula": "ZrPd6Sb", "space_group": "P4/mmm", "property": "plasma frequency and Fermi velocity", "method": {"name": "r²SCAN", "program": "The DFT code and BoltzTraP2 26.3.1", "known_error": "In our tests on 28 metals, its plasma frequencies missed the measured ones by 13% in the median and were mostly too high, most of all in the magnets Fe and FeSn, at 1.7 and 2.6 times the measured."}, "notes": ["BoltzTraP2 interpolated the bands from 165 irreducible k-points. The sums over the Fermi surface are at 300 K, without spin–orbit coupling. The plasma frequency is Drude's, unscreened. All electrons are taken to have one mean free path λ, which isn't calculated. Correlations that make electrons heavier are left out."], "structure": {"cell": {"a": 5.681, "c": 3.997}, "sites": [["Zr", "1a", 0, 0, 0], ["Pd", "2f", 0, 0.5, 0], ["Pd", "4k", 0.2456, 0.2456, 0.5], ["Sb", "1c", 0.5, 0.5, 0]], "relaxed_in": "r²SCAN", "starting_structure": "a calculated one from the Alexandria database"}, "values": {"plasma_frequency_eV": 3.36, "rms_fermi_velocity_1e5_m_per_s": 3.72, "resistivity_times_mean_free_path_1e-16_ohm_m2": 17.9, "lowest_plasma_frequency_eV": 2.86, "highest_plasma_frequency_eV": 3.59, "resistivity_times_mean_free_path_along_best_axis_1e-16_ohm_m2": 16.1, "resistivity_times_mean_free_path_along_worst_axis_1e-16_ohm_m2": 23.1}, "ground_state": {"method": "r²SCAN", "program": "dft", "energy_above_hull_meV_per_atom": 50, "magnetic_order": "none"}, "notes_on_the_results": {"notes": ["The plasma frequency is 3.59 eV in the ab plane and 2.86 along c, with a root mean square of 3.36. On their own k-mesh, these sums have 0.51 states per eV and atom at the Fermi level.", "The resistivity times λ is 16.1 × 10⁻¹⁶ Ω m² in the ab plane and 23.1 along c, with a harmonic mean of 17.9."]}, "run_times": {"this_property": ["r²SCAN single point with band energies, 2 runs (8 atoms, 350 k-points): 18 s (bands at 69 k-points) and 20 s (bands at 165 k-points) on 4 vCPUs (AMD EPYC).", "r²SCAN single point with band energies (8 atoms, 350 k-points, bands at 320 k-points): 15 s on 16 vCPUs (AMD EPYC).", "BoltzTraP2, band interpolation and Boltzmann transport, 2 runs (8 atoms, 4 bands): 6 s (69 irreducible k-points) and 10 s (165 irreducible k-points) on 4 vCPUs (AMD EPYC).", "Together these used 7.6 vCPU-minutes."]}}